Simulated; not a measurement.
{"formula": "ScPtSi", "space_group": "Pnma", "property": "orbital make-up of the electronic states", "method": {"name": "r²SCAN, with Löwdin's projections of the states", "program": "our DFT code", "known_error": "In our tests on 61 crystals, our DFT code and VASP agreed within 0.05 eV on a centre and 1 point on a share nine times in ten, but another choice of orbitals often changes a share by 10 to 60% of itself, and typically moves a centre by 0.1 eV, or by 0.3 for an early metal's d and 0.7 for a metal's p."}, "notes": ["Our DFT code projects the states on free atoms' orbitals, made orthogonal by Löwdin's method, and our own script averages over energy, so counts and shares are approximate.", "A shell's centre is the mean energy of the middle 80% of its filled states, over all its element's atoms, and its marks are the means around their 10% and 90% points. Its count includes its share of the bonds, so a formally empty shell has one too.", "Energies are from the Fermi level, and states are counted down to −12 eV, or −17 for Sc 3d and Si 3p. A shell may have gaps between its marks, so its centre is a mean and needn't be a level. Weight in a distant band can pull a mark far out, and the centre too.", "Densities of states are of both spins, and are converged to about 5%, except beside narrow peaks and in dips. Those at the Fermi level are averaged over about 0.1 eV, so beside a steep edge they take in its tail.", "The rest of the states lies in shells that aren't named, such as most elements' outer s, or in no orbital, as between the atoms. Most metals' empty p shells aren't projected on, so their neighbours' counts and shares take in part of that weight.", "The d shell of Sc is wide enough to take in part of the neighbours' states, so its weight in the filled states and at the Fermi level can be too high.", "These states are calculated without spin–orbit coupling, which would split Pt 5d."], "values": {"filled_shells": {"Sc 3d": {"electrons_per_atom": 1.8, "centre_eV": -2.51, "lower_mark_eV": -6.8, "upper_mark_eV": -0.3}, "Pt 5d": {"electrons_per_atom": 8.9, "centre_eV": -4.38, "lower_mark_eV": -6.1, "upper_mark_eV": -2.4}, "Si 3p": {"electrons_per_atom": 3.2, "centre_eV": -3.79, "lower_mark_eV": -6.5, "upper_mark_eV": -0.8}}, "states_at_the_fermi_level_per_eV_per_atom": 0.37, "mean_states_per_eV_per_atom_in_ranges_from_the_fermi_level": {"−1.5 to 0 eV": 0.51, "−0.3 to 0 eV": 0.41, "0 to 0.3 eV": 0.32, "0 to 1.5 eV": 0.52}, "shares_at_the_fermi_level_percent": {"Sc 3d": 48, "Si 3p": 24, "Pt 5d": 16, "the rest": 12}, "states_at_the_fermi_level_per_eV_per_atom_of_its_element": {"Sc 3d": 0.53, "Pt 5d": 0.17, "Si 3p": 0.27}}, "structure": {"cell": {"a": 6.61, "b": 4.138, "c": 7.27}, "sites": [["Sc", "4c", 0.0023, 0.25, 0.2011], ["Pt", "4c", 0.2995, 0.25, 0.9159], ["Si", "4c", 0.1912, 0.25, 0.5923]], "relaxed_in": "r²SCAN", "starting_structure": "a calculated one from the Materials Project"}, "ground_state": {"method": "r²SCAN", "program": "our DFT code", "energy_above_hull_meV_per_atom": 0, "magnetic_order": "none"}, "notes_on_the_results": {"notes": ["Within 1.5 eV of the Fermi level the density of states, per eV and atom and averaged over about 0.1 eV, is highest (1.01) at +1.05 eV. Within 1.5 eV of the Fermi level it is lowest (0.31) at +0.45 eV."]}, "run_times": {"this_property": ["Our DFT code, r²SCAN single point with density of states (12 atoms, 270 k-points, 1,440-point k-mesh for the density of states): 33 s on 16 vCPUs (AMD EPYC)."]}}